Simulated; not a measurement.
{"formula": "Ni2Sc2O7", "space_group": "Fd-3m", "property": "point defect", "of": {"defect": "Nd on Sc's site"}, "method": {"name": "r²SCAN supercell at one k-point, searched from several starting structures in PBEsol, corrected for its size, and set against HSE06's band edges, with the 4f electrons of Nd held in the core, as many as Nd³⁺ has", "program": "VASP 6.6.1, with our DFT code for the band edges and the permittivity, and pydefect 0.10.1 for the correction", "known_error": "This sort of defect wasn't checked systematically, but donors' levels deeper than 0.1 eV were 0.4 eV from measured ones on average, and anion vacancies' 0.6 eV; any level at which the 4f shell of Nd gains or loses an electron is missing, and so is any charge that needs one; formation energies were 0.5 eV off for Schottky and Frenkel pairs, nearly all in halides, and a like calculation of neutral oxygen vacancies was 0.8 eV off."}, "notes": ["The 4f electrons of Nd are held in the core, so any band edge, level or trapping that they would bring is left out.", "An electron that might trap itself beside it wasn't sought. Only the nearest neighbours are listed, so longer bonds may be left out. The host's Ni may turn high-spin beside a defect, which wasn't sought, so lower states may have been missed."], "caution": "Some of these results are doubtful; see the notes after them.", "structure": {"origin_choice": 2, "cell": {"a": 9.449}, "sites": [["Ni", "16c", 0, 0, 0], ["Sc", "16d", 0.5, 0.5, 0.5], ["O", "8b", 0.375, 0.375, 0.375], ["O", "48f", 0.335, 0.125, 0.125]], "relaxed_in": "r²SCAN", "starting_structure": "a guess, made by putting other elements into another crystal's structure, and relaxing or resizing it with learned potentials"}, "values": {"stable_charges": null, "transition_levels": null, "formation_energy_with_fermi_level_at_valence_band_top_eV": null, "formation_energy_with_fermi_level_in_mid_gap_eV": null}, "ground_state": {"method": "r²SCAN", "program": "our DFT code", "energy_above_hull_meV_per_atom": 0, "magnetic_order": "none"}, "notes_on_the_results": {"notes": ["Charges from +2 to −2 were calculated, in a supercell of 88 atoms whose images lie 9.4 Å apart. There, at one mean-value k-point, away from Γ, VASP relaxed 16 defect structures with PBEsol, and then, with r²SCAN, the best at each charge that the defect held. A relaxation stops, often at its first step in the second functional, once it is predicted to gain under 4 meV more in the first or 8 meV in the second, and that gain is counted. One that runs out of steps may have up to 50 meV left. The size correction (after Kumagai and Oba) uses a static permittivity of 22.", "The band edges are HSE06's, by our DFT code, 2.0 eV apart. Aligned by the mean electrostatic potential, HSE06's valence-band top lies 0.70 eV below r²SCAN's, and its conduction-band bottom 0.39 eV above r²SCAN's, whose gap is 0.91 eV with the supercell's settings. Unless it is said below, a deep level stays put while those edges move, so its depth changes by that edge's shift.", "The defect's levels aren't settled, since the search for a trapped hole found only one that has at most a quarter of its orbital on any one atom, and whose depth this method can't give.", "What follows is what came out all the same, and none of it is settled. The states that are counted give no level in the gap.", "At a charge of 0, it has 8 O at 2.25 to 2.41 Å, where Sc had 8 O at 2.05 to 2.29 Å.", "Formation energy, not settled: 1.21 eV with the Fermi level in mid-gap (1.21 eV at the valence-band top and 1.21 eV at the conduction-band bottom), with chemical potentials, counted from the elements at 0 K, of −9.05 eV for Nd and −9.13 eV for Sc, in equilibrium with solid Sc₂O₃ from the Materials Project, solid Ni₃O₄ (structure by analogy) and solid NdNiO₃ from the Materials Project. By these energies the crystal can't form from O₂ at 1000 K and 1 bar (−1.10 eV for O), so the growth that needs the least of that gas is taken, whether or not it is the best.", "These further numbers aren't settled. At a charge of +1 the search for a trapped hole found one that is bound by 0.05 eV, but only 16% of it lies on its leading atom. The distortion that traps the hole costs 0.11 eV, so that its light would peak at 1.85 eV.", "The remaining notes are on the crystal's structure and ground state.", "At its size, the gap in r²SCAN is typically 20 to 40% too narrow, by our tests, and can be under half the real one."]}, "run_times": {"this_property": ["Our DFT code, r²SCAN single point (22 atoms, 4×4×4 k-mesh): 8 s on 4 vCPUs (Intel Xeon).", "Our DFT code, HSE06 single point (22 atoms, 4×4×4 k-mesh): 49 s on 16 vCPUs (Intel Xeon).", "Our DFT code, r²SCAN single point with band energies (22 atoms, 5×5×5 k-mesh, bands at 4 k-points): 10 s on 4 vCPUs (Intel Xeon).", "Our DFT code, r²SCAN DFPT Γ-point phonons, permittivity and Born charges with their ground state (22 atoms, 5×5×5 k-mesh, further k-points of its own for the field's response): 97 s on 16 vCPUs (Intel Xeon).", "pydefect, finite-size charge corrections, 18 runs: 2 to 4 s each on 4 vCPUs, summing to 43 s.", "Its runs, timed or not, include those on the perfect crystal, and any on an element, but not those behind its hull of competing phases."]}}